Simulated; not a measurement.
{"formula": "C24H18Cl4Mn2N12", "space_group": "P-1", "property": "band gap", "method": {"name": "HSE06, without phonons or spin–orbit coupling", "program": "dft", "known_error": "We have no test on such magnets, and in our tests on 44 magnetic insulators of 3d metals HSE06 missed the measured gap by 0.7 eV on average."}, "notes": ["Whether the gap is direct is judged in the zone of the magnetic cell, which is twice as large as the crystal's primitive cell and folds its bands.", "The remaining notes are on the crystal's structure and ground state.", "r²SCAN+rVV10 can choose the wrong magnetic order, or give one to a crystal that really has none."], "values": {"band_gap_eV": 2.46, "gap_type": "indirect, but nearly direct", "least_direct_gap_eV": 2.49}, "structure": {"cell": {"a": 6.875, "b": 7.359, "c": 14.989, "alpha": 100.59, "beta": 88.78, "gamma": 112.67}, "sites": [["Mn", "2i", 0.0927, 0.0059, 0.3021], ["C", "2i", 0.0137, 0.3331, 0.0863], ["C", "2i", 0.067, 0.2944, 0.1673], ["C", "2i", 0.0736, 0.95, 0.5027], ["C", "2i", 0.1377, 0.8255, 0.9716], ["C", "2i", 0.16, 0.0335, 0.8741], ["C", "2i", 0.2452, 0.2374, 0.8518], ["C", "2i", 0.2648, 0.8488, 0.5899], ["C", "2i", 0.2594, 0.7754, 0.4292], ["C", "2i", 0.2662, 0.4331, 0.7473], ["C", "2i", 0.3276, 0.7567, 0.5121], ["C", "2i", 0.3957, 0.6003, 0.8081], ["C", "2i", 0.4394, 0.5705, 0.8931], ["N", "2i", 0.019, 0.8889, 0.8126], ["N", "2i", 0.135, 0.9438, 0.5853], ["N", "2i", 0.1338, 0.8742, 0.4242], ["N", "2i", 0.1876, 0.2516, 0.7692], ["N", "2i", 0.2249, 0.0089, 0.9522], ["N", "2i", 0.3657, 0.3887, 0.9147], ["H", "2i", 0.0875, 0.482, 0.0709], ["H", "2i", 0.1802, 0.41, 0.2177], ["H", "2i", 0.1927, 0.8083, 0.036], ["H", "2i", 0.2225, 0.4425, 0.6797], ["H", "2i", 0.3071, 0.7138, 0.3652], ["H", "2i", 0.3201, 0.8497, 0.6574], ["H", "2i", 0.4292, 0.6769, 0.5163], ["H", "2i", 0.4603, 0.748, 0.7908], ["H", "2i", 0.464, 0.3064, 0.0541], ["Cl", "2i", 0.3235, 0.8706, 0.2145], ["Cl", "2i", 0.3167, 0.3406, 0.3716]], "relaxed_in": "r²SCAN+rVV10", "starting_structure": "a measured one from the Crystallography Open Database"}, "ground_state": {"method": "r²SCAN+rVV10", "program": "dft", "energy_above_hull_meV_per_atom": 230, "band_gap_eV": 1.08, "magnetic_order": "antiferromagnetic"}, "run_times": {"this_property": ["HSE06 single point with band energies (120 atoms, 4 k-points, bands at 3 k-points, spin-polarised): 2.4 min on 32 vCPUs (Intel Xeon)."]}}